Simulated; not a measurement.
{"formula": "ZrRu", "space_group": "Pm-3m", "property": "relaxed structure and ground state", "method": {"name": "PBE+D3", "program": "dft", "in_general": "The crystal is relaxed with density functional theory in a plane-wave PAW code, using PBE+D3, with spin. That is PBE, a GGA functional, with the D3(BJ) correction for dispersion forces. DFT starts from a learned potential's guess (PET-MAD or PET-OMat) where that lies near the starting structure, and from the starting structure too where the guess goes far. A few collinear magnetic orders are tried wherever a moment survives, and the relaxation keeps the starting symmetry unless such an order lowers it. All this is at 0 K, for perfectly ordered crystals, without zero-point energy, spin–orbit coupling or a Hubbard U."}, "structure": {"cell": {"a": 3.236}, "sites": [["Zr", "1a", 0, 0, 0], ["Ru", "1b", 0.5, 0.5, 0.5]], "relaxed_in": "PBE+D3", "starting_structure": "a measured one from the Crystallography Open Database", "before_relaxation": {"space_group": "Pm-3m", "cell": {"a": 3.25}, "sites": [["Zr", "1a", 0, 0, 0], ["Ru", "1b", 0.5, 0.5, 0.5]]}}, "values": {"volume_Å3_per_atom": 16.95, "density_g_per_cm3": 9.42, "formation_energy_eV_per_atom": -0.668, "band_gap_eV": 0.0, "magnetic_order": "none"}, "measured": ["Measured at an unlisted temperature: a = 3.250 Å (Zeitschrift für Metallkunde 54, 455, 1963; COD 1539013). The relaxed volume is 1.3% smaller."], "notes_on_the_results": {"notes": ["Relaxed ZrRu: space group Pm-3m, 2 atoms in the primitive cell, 16.95 Å³ per atom, 9.42 g/cm³", "Neighbours: Zr has 8 Ru at 2.80 Å and 6 Zr at 3.24 Å. Ru has 8 Zr at 2.80 Å and 6 Ru at 3.24 Å.", "Formation energy: −0.668 eV per atom, from hcp Zr (space group P6_3/mmc) and hcp Ru (space group P6_3/mmc).", "Magnetism: no moments. No lower state came from starting with parallel spins.", "Band gap (PBE+D3): none, so it is a metal. Its electrons could fill whole bands, but these overlap the next by at least 1.60 eV. The density of states at the Fermi level, averaged over about 0.1 eV, is 0.27 per eV per atom."]}, "run_times": {"this_calculation": ["PBE+D3 single point, 4 runs (2 atoms): from 1 s (256 k-points, spin-polarised) to 4 s (1,458 k-points, spin-polarised, light settings) on 4 vCPUs, summing to 9 s.", "PBE+D3 relaxation, 2 runs (2 atoms): 6 s (2,916 k-points, 6 steps) and 7 s (6,912 k-points, 2 steps) on 4 vCPUs (Intel Xeon).", "PBE+D3 single point with band energies (2 atoms, 1,372 k-points, bands at 204 k-points): 1 s on 4 vCPUs (AMD EPYC).", "s-dftd3, D3 dispersion energies at several volumes (2 atoms): 1 s on 4 vCPUs (AMD EPYC).", "Together these used 96 vCPU-seconds."]}}